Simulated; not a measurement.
{"fragment": "F", "formula": "F", "covered_by": "Si*, 20 in the cell, or 14.8 a nm²", "face": "Mo₃Si(110)", "about": "Part of a network of reactions for the thermal atomic layer deposition of Mo3Si on itself. The slab was cut from the crystal at rev-vdW-DF2's lattice (a = 4.891 Å), and is 6.7 Å thick, with its lowest 44% of atoms held and Si outermost. In rev-vdW-DF2 it had the lowest surface energy of 15 endings of 5 low-index faces that aren't polar, each in its smallest cell, at chemical potentials midway between those of the film's equilibria with its two neighbouring solids. In rev-vdW-DF2's tests of this slab with Cl, CO and an adatom, a finer k-mesh than the energies' moved an energy of adsorption by up to 0.008 eV (0.5%), a wider cell (where the site was the same) by 0.005 eV (0.3%), and more held layers by 0.05 eV (3.1%), where the percentages are of those energies' mean size.", "method": "Plane-wave PAW DFT in our DFT code. rev-vdW-DF2 made the structures and vibrations, from starts that learned potentials proposed, and r²SCAN+rVV10, optB88-vdW and RPBE are single points on those structures. optB88-vdW is close kin to rev-vdW-DF2, so their agreement shows little. RPBE has no dispersion, so it binds large fragments too weakly, to the slab and to each other. A star marks what is adsorbed. Energies are electronic, with no zero-point energy unless they say so. PET-MAD ran with D3 dispersion. The slab is Mo48Si24, with its lowest 32 atoms held, in a cell of 1.35 nm² by 25 Å, with a dipole correction. Its k-mesh is 2×2 shifted for structures and 3×3 shifted for energies, which are extrapolated from a Gaussian smearing of 0.2 eV. Each energy had a search for lower electronic states. rev-vdW-DF2's also tested for a magnet, and the other methods have spin only where it found one. In a bond or a structure the slab's atoms are marked (s) and the layer's (l), and z is from the slab's highest atom under the layer alone. Atoms count as bonded within 1.22 times the sum of their covalent radii plus 0.1 Å, and hollows of different stacking aren't told apart. Wavenumbers are with the slab held still, so by the reduced mass the stretch of a bond to one of its atoms is too low, by up to about half where that atom is much the lighter. The layer is held still too, so the stretch of a heavy atom's bond to one of its light atoms can be several times too low. The layer serves as the surface. Its atoms stay near their places in the lowest arrangement found in which all touch the slab, and none of the slab's moves by over about 1.8 Å. Each energy is taken against that layer alone. Whatever the equation names is added to the whole layer. Whether such a layer would form, or last at a process's temperature, isn't tested here.", "the_layer_alone_in_rev-vdW-DF2": {"copies_by_their_bonds": {"Si to 3 Mo and 2 Si": 8, "Si to 2 Mo and 1 Si": 4, "Si to 1 Mo and 1 Si": 4, "Si to 2 Mo and 2 Si": 2, "Si to 1 Mo": 2}, "contacts_of_bonding_length_between_copies": {"Si–Si": 27}}, "known_errors": ["Against 9 binding energies of H, O and small molecules on Ru, Rh and Ir, derived from measurements, the mean absolute error was 0.33 eV (29% of the mean size) in rev-vdW-DF2, 0.49 (43%) in r²SCAN+rVV10, 0.33 (29%) in optB88-vdW and 0.29 (25%) in RPBE. In rev-vdW-DF2, all of them were too strong. RPBE's error is mostly that of NH₃ and two alkanes, which it binds too weakly or not at all. In rev-vdW-DF2, 7 differences between them of over 0.2 eV (0.61 on average) were 25% off, and 100% had the right sign. So rev-vdW-DF2 missed our pass mark (0.2 eV and 25%, with differences under 50% off and 85% right in sign). Trends between faces are barely tested. No measured case had a halogen, a precursor or a large ligand, or was on Mo or a compound.", "That check is of clean faces. Among spectators only two values were checked, water's binding among O on Ru and CO's barrier to burning among O on Rh (with 0.44 of a layer, against the measured 0.5), and the mean absolute error was 0.18 eV (20% of the mean size) in rev-vdW-DF2, 0.33 (37%) in r²SCAN+rVV10, 0.18 (21%) in optB88-vdW and 0.27 (30%) in RPBE. These are too few for a pass.", "A lower arrangement may exist. A fragment that is no step's reactant has seldom had such a start.", "Of 161 random states and tops on covered faces, a search twice as long from another seed found one lower by over 0.1 eV for 29 (18%), by 1.12 eV at most, and only a higher one for 25. It found one for 1 of the 2 that had none.", "In 14 random cases with no spin in the narrower cells, VASP's r²SCAN+rVV10 gave the saddles' heights over their two ends within 0.008 eV of this program's on average (1.0% of their mean size), and 0.04 eV at worst."], "search": "The learned potential PET-MAD relaxed 32 starts. Another learned potential relaxed the lowest again, with more starts. DFT relaxed 5 of the proposed structures.", "reaction": "F(g) → F*", "its_energy_eV": {"covered": {"rev-vdW-DF2": -5.22, "r²SCAN+rVV10": -4.98, "optB88-vdW": -5.49, "RPBE": -4.78, "range": "0.71 eV, 14% of their mean size (0.51 eV without RPBE)", "signs": "agree"}, "clean": {"rev-vdW-DF2": -5.09, "r²SCAN+rVV10": -4.92, "optB88-vdW": -5.08, "RPBE": -4.7}}, "rise_from_the_clean_face_eV": {"rev-vdW-DF2": -0.13, "r²SCAN+rVV10": -0.06, "optB88-vdW": -0.41, "RPBE": -0.08, "range": "0.35 eV, 206% of their mean size (0.35 eV without RPBE)", "signs": "agree"}, "in_rev-vdW-DF2": {"bonded": "F to 1 Si", "bonded_on_the_clean_face": "F to 1 Si", "bonds_to_the_slab_Å": {"F1–Si(l)": [1.62]}, "bader_charge_e": -0.87, "work_function_eV": {"the_layer_alone": 4.7, "with_it": 4.88}, "structure_Å": "F1 0.00 0.00 3.78; Si(l) -0.40 -0.38 2.25"}, "doubts": ["Some of these results are doubtful; see the notes after them."], "notes_on_the_results": {"doubts": ["F* moves distant atoms of the slab or the layer by up to 1.18 Å, so its energy may include a change of the face itself.", "In rev-vdW-DF2 1 of 5 starts of F* didn't stay as they were. The lowest of those moved an atom of the surface by 1.6 Å, 0.16 eV above the given state."]}, "run_times": ["a search for a fragment's layers with the learned potential PET-MAD (104 atoms): 2,033 s on 16 vCPUs (AMD EPYC).", "anneals by molecular dynamics, and relaxations with a learned potential, and not DFT (92 atoms): 119 s on one shared H100.", "relaxations with a learned potential, and not DFT, 2 runs (92 to 93 atoms): 2 to 5 s each on one shared H100.", "rev-vdW-DF2 relaxation of a slab in our DFT code, 10 runs (92 to 93 atoms): 88 to 258 s each on 16 vCPUs (AMD EPYC, Intel Xeon).", "rev-vdW-DF2 single point on a slab in our DFT code, with a search for lower electronic states, 4 runs (92 to 93 atoms): 17 to 721 s each on 16 vCPUs (AMD EPYC, Intel Xeon).", "a search for a fragment's poses with the learned potential PET-MAD (93 atoms): 129 s on 16 vCPUs (AMD EPYC).", "r²SCAN+rVV10 single point on a slab in our DFT code, with a search for lower electronic states, 2 runs (92 to 93 atoms): 210 to 542 s each on 16 vCPUs (Intel Xeon).", "optB88-vdW single point on a slab in our DFT code, with a search for lower electronic states, 2 runs (92 to 93 atoms): 67 to 71 s each on 16 vCPUs (AMD EPYC).", "RPBE single point on a slab in our DFT code, with a search for lower electronic states, 2 runs (92 to 93 atoms): 74 to 129 s each on 16 vCPUs (Intel Xeon).", "rev-vdW-DF2 force constants of an adsorbate by finite differences in our DFT code (93 atoms): 97 s on 16 vCPUs (AMD EPYC)."]}